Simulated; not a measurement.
{"formula": "YMg2Au4Ga", "space_group": "R-3m", "property": "relaxed structure and formation energy", "method": {"name": "r²SCAN", "program": "our DFT code", "known_error": "On alloys and other crystals with few anions or none in our tests, it missed measured formation enthalpies by 0.05 eV per atom and volumes by 1.5% on average. Its competing phases and elements may have used any of our builds. Put on one zero, their energies agreed within 0.13 meV per atom in nine of ten, but about one magnetic run in fifty ended in another state."}, "notes": ["A learned potential took the relaxation's first steps, and DFT finished it. No distortion of lower symmetry was looked for, except any that an order of spins or orbitals brings, so the crystal may be unstable against one.", "The values with spin–orbit coupling rest on a further run, with no atom moved. All the others leave it out. In our tests on six compounds, our DFT code and VASP differed by 0.01 eV per atom on average in the coupling's effect on the formation energy.", "The hull is built from a list of measured and predicted phases of these elements, in the same method. Most of those were relaxed by a learned potential and then loosely by DFT, which in a few left the potential's cell as it was.", "In our tests the cohesive energies of 22 transition metals missed by 0.4 eV per atom on average, and a compound carries its elements' errors in proportion.", "The states at the Fermi level are averaged over about 0.1 eV.", "A label such as Au1 counts that element's sites, in the structure's order.", "The formation energy is relative to hcp Y (ferromagnetic in r²SCAN, unlike the real metal; the moments lower that metal by about 40 meV per Y atom), hcp Mg, fcc Au and α-Ga.", "Our list of phases has no other structure of this formula, so none was compared."], "structure": {"cell": {"a": 4.553, "c": 25.538}, "sites": [["Y", "3a", 0, 0, 0], ["Mg", "6c", 0, 0, 0.2413], ["Au", "6c", 0, 0, 0.1263], ["Au", "6c", 0, 0, 0.393], ["Ga", "3b", 0, 0, 0.5]], "relaxed_in": "r²SCAN", "before_relaxation": {"source": "a calculated one from the Alexandria database", "space_group": "R-3m", "cell": {"a": 4.621, "c": 25.501}, "sites": [["Y", "3a", 0, 0, 0], ["Mg", "6c", 0, 0, 0.243], ["Au", "6c", 0, 0, 0.1253], ["Au", "6c", 0, 0, 0.3905], ["Ga", "3b", 0, 0, 0.5]]}}, "values": {"formation_energy_eV_per_atom": -0.587, "energy_above_hull_meV_per_atom": 99, "cohesive_energy_eV_per_atom": 3.6, "band_gap_eV": 0.0, "states_at_fermi_level_per_eV_per_atom": 0.34, "unenhanced_sommerfeld_coefficient_mJ_per_K2_per_mol_of_atoms": 0.79, "density_g_per_cm3": 10.81, "volume_Å3_per_atom": 19.1, "magnetic_order": "none", "formation_energy_with_spin_orbit_eV_per_atom": -0.597, "band_gap_with_spin_orbit_eV": 0.0, "states_at_fermi_level_with_spin_orbit_per_eV_per_atom": 0.34, "dimensions_of_bonding": 3, "is_polar": false, "nearest_neighbours_Å": {"Au–Ga": 2.73, "Mg–Au": 2.76, "Y–Au": 3.04}, "neighbours": {"Y": "8 Au (6 at 3.04 and 2 at 3.22 Å) and 6 Mg at 3.53 Å", "Mg": "7 Au (3 at 2.76, 3 at 2.77 and 1 at 2.94 Å), 3 Ga at 3.25 Å and 3 Y at 3.53 Å", "Au1": "4 Mg (3 at 2.77 and 1 at 2.94 Å), 3 Ga at 2.82 Å, 3 Au at 3.13 Å and 1 Y at 3.22 Å", "Au2": "1 Ga at 2.73 Å, 3 Mg at 2.76 Å, 3 Y at 3.04 Å and 3 Au at 3.13 Å", "Ga": "8 Au (2 at 2.73 and 6 at 2.82 Å) and 6 Mg at 3.25 Å"}, "lowest_mixture_of_other_formulas": [{"formula": "MgAu", "space_group": "Pm-3m", "share_of_atoms": 0.5, "formation_energy_eV_per_atom": -0.61, "structure_is_from": "the Materials Project"}, {"formula": "YAu2Ga2", "space_group": "P4/nmm", "share_of_atoms": 0.312, "formation_energy_eV_per_atom": -0.667, "structure_is_from": "OQMD"}, {"formula": "YAu2", "space_group": "I4/mmm", "share_of_atoms": 0.188, "formation_energy_eV_per_atom": -0.919, "structure_is_from": "the Materials Project"}], "energy_above_that_mixture_meV_per_atom": 99}, "notes_on_the_results": {"notes": ["No lower state came from starting with parallel spins."]}, "run_times": {"relaxation_and_ground_state": ["The learned potential PET-MAD, first guess at the structure, which DFT may not use (8 atoms): 10 s on 4 vCPUs (AMD EPYC).", "Our DFT code, r²SCAN single point, 5 runs (8 atoms): from 7 s (256 k-points, light settings) to 17 s (722 k-points) on 4 vCPUs (AMD EPYC), summing to 55 s.", "Our DFT code, r²SCAN relaxation (8 atoms, 256 k-points, 5 steps): 16 s on 4 vCPUs (AMD EPYC).", "Our DFT code, r²SCAN relaxation (8 atoms, 722 k-points, 5 steps): 10 s on 16 vCPUs (AMD EPYC).", "Our DFT code, r²SCAN single point with band energies (8 atoms, 338 k-points, bands at 156 k-points): 10 s on 16 vCPUs (AMD EPYC).", "Our DFT code, r²SCAN single point with density of states (8 atoms, 196 k-points, 1,568-point k-mesh for the density of states): 9 s on 16 vCPUs (AMD EPYC).", "Our DFT code, r²SCAN+SOC single point with density of states (8 atoms, 196 k-points, 1,568-point k-mesh for the density of states): 15 s on 16 vCPUs (AMD EPYC).", "Together these used 17 vCPU-minutes."]}}